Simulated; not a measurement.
{"formula": "BaLuCuFeO5", "space_group": "P4mm", "property": "infrared spectrum", "method": {"name": "r²SCAN+U (U = 2.5 eV on Fe), from the harmonic vibrations at Γ and the Born charges, with those charges from Berry phases, and with the electronic permittivity in HSE06", "program": "dft", "known_error": "In our tests of r²SCAN on 200 measured infrared and Raman lines of 41 crystals, half of the frequencies were within 1.6% and nine in ten within 7%, soft ones worst, but no intensity was compared with a measurement; none of those tests was on a magnet."}, "notes": ["In our tests HSE06's electronic permittivity was 5% below the measured one in MnO, and 7 to 25% below PBEsol+U's in four oxides.", "By symmetry, the optical modes are 2B1, seen in Raman spectra alone; and 6A1 + 8E, seen in both Raman and infrared spectra.", "Only a few kinds of bond are examined in naming a mode's motion, so it may also stretch others.", "The lines are at their harmonic, transverse frequencies. Stability away from Γ wasn't calculated. Intensities are areas, averaged over directions and for a mole of the formula as it's written. A relative one has the largest as 100, and is null where symmetry forbids the line. Brackets give the direction of the field that is absorbed. Only the main shares of the kinetic energy are given.", "The remaining notes are on the crystal's structure and ground state.", "r²SCAN binds monovalent Cu in oxides too weakly against divalent Cu and the metal, by about 0.1 eV for each Cu atom in our test against measurement. So it makes Cu₂O unstable against CuO and Cu, though the real one is stable.", "r²SCAN+U can choose the wrong magnetic order, or give one to a crystal that really has none."], "caution": "The crystal's structure or ground state is in some doubt; see the notes after the results.", "values": {"infrared_active_lines": 14, "strongest_line_cm-1": 317, "its_intensity_km_per_mol": 2649, "total_intensity_km_per_mol": 6500, "highest_polar_longitudinal_frequency_cm-1": 683, "lines": [{"frequency_cm-1": 82, "symmetry": "E (⊥ c)", "relative_intensity": 0, "raman_active": true, "kinetic_energy": "Ba 60%, Lu 36%"}, {"frequency_cm-1": 115, "symmetry": "A1 (∥ c)", "relative_intensity": 7, "raman_active": true, "kinetic_energy": "Ba 67%, Cu 16%"}, {"frequency_cm-1": 129, "symmetry": "E (⊥ c)", "relative_intensity": 3, "raman_active": true, "kinetic_energy": "Cu 54%, O 27%"}, {"frequency_cm-1": 145, "symmetry": "A1 (∥ c)", "relative_intensity": 4, "raman_active": true, "kinetic_energy": "Cu 69%"}, {"frequency_cm-1": 155, "symmetry": "E (⊥ c)", "relative_intensity": 15, "raman_active": true, "kinetic_energy": "Fe 43%, Lu 25%, O 21%"}, {"frequency_cm-1": 161, "symmetry": "B1", "relative_intensity": null, "raman_active": true, "kinetic_energy": "O 100%"}, {"frequency_cm-1": 188, "symmetry": "A1 (∥ c)", "relative_intensity": 7, "raman_active": true, "kinetic_energy": "Lu 53%, Fe 28%, O 16%"}, {"frequency_cm-1": 262, "symmetry": "E (⊥ c)", "relative_intensity": 8, "raman_active": true, "kinetic_energy": "O 95%"}, {"frequency_cm-1": 314, "symmetry": "A1 (∥ c)", "relative_intensity": 29, "raman_active": true, "kinetic_energy": "O 69%, Fe 25%"}, {"frequency_cm-1": 317, "symmetry": "E (⊥ c)", "relative_intensity": 100, "raman_active": true, "kinetic_energy": "O 73%, Fe 21%"}, {"frequency_cm-1": 351, "symmetry": "E (⊥ c)", "relative_intensity": 0, "raman_active": true, "kinetic_energy": "O 83%"}, {"frequency_cm-1": 359, "symmetry": "B1", "relative_intensity": null, "raman_active": true, "kinetic_energy": "O 100%"}, {"frequency_cm-1": 477, "symmetry": "A1 (∥ c)", "relative_intensity": 1, "raman_active": true, "kinetic_energy": "O 93%"}, {"frequency_cm-1": 549, "symmetry": "E (⊥ c)", "relative_intensity": 17, "raman_active": true, "kinetic_energy": "O 96%", "motion": "stretches Fe–O"}, {"frequency_cm-1": 606, "symmetry": "E (⊥ c)", "relative_intensity": 41, "raman_active": true, "kinetic_energy": "O 87%", "motion": "stretches Cu–O"}, {"frequency_cm-1": 626, "symmetry": "A1 (∥ c)", "relative_intensity": 13, "raman_active": true, "kinetic_energy": "O 82%, Fe 17%", "motion": "stretches Fe–O"}]}, "structure": {"cell": {"a": 3.834, "c": 7.784}, "sites": [["Ba", "1a", 0, 0, 0], ["Lu", "1a", 0, 0, 0.4647], ["Cu", "1b", 0.5, 0.5, 0.26], ["Fe", "1b", 0.5, 0.5, 0.7043], ["O", "1b", 0.5, 0.5, 0.9424], ["O", "2c", 0.5, 0, 0.2809], ["O", "2c", 0.5, 0, 0.6346]], "relaxed_in": "r²SCAN+U (U = 2.5 eV on Fe)", "starting_structure": "a calculated one from the Materials Project"}, "ground_state": {"method": "r²SCAN+U", "program": "dft", "energy_above_hull_meV_per_atom": 2, "magnetic_order": "antiferromagnetic"}, "notes_on_the_results": {"notes": ["The Born charges, as means over directions and each element's atoms, are 2.81 for Ba, 3.90 for Lu, 1.90 for Cu, 3.20 for Fe and −2.36 for O. A line's dipole needn't follow from the mean Born charges, since their principal values run from 0.93 to 2.39 for Cu and from −3.25 to −1.85 for O.", "The remaining notes are on the crystal's structure and ground state.", "The crystal has moments on Cu, which has no U, and in our tests on such compounds the gap in r²SCAN+U was typically a third of HSE06's."]}, "run_times": {"this_property": ["r²SCAN+U finite-difference Γ-point phonons with their ground state (18 atoms, 100 k-points, spin-polarised): 3.5 min on 16 vCPUs (AMD EPYC).", "r²SCAN+U single point with Berry-phase polarisation, 22 runs (18 atoms, 7×7×7 k-mesh, spin-polarised): 19 to 90 s each on 16 vCPUs (AMD EPYC), summing to 17 min.", "HSE06 single point (18 atoms, 32 k-points, spin-polarised): 45 s on 16 vCPUs (AMD EPYC).", "HSE06 DFPT permittivity and Born charges with their ground state (18 atoms, 32 k-points, further k-points of its own for the field's response, spin-polarised): 3.0 min on 32 vCPUs (AMD EPYC).", "Together these used 7.3 vCPU-hours."]}}